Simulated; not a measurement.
{"formula": "CaYRu2Si4", "space_group": "Pm", "property": "Bader charges", "method": {"name": "r²SCAN, with Bader's analysis of the density", "program": "our DFT code", "known_error": "In our tests on over 100 crystals, our DFT code's and VASP's mean charges of an element differed by 0.01 e in the median, and by about 0.3 e at most, in perchlorates, where our DFT code's match a calculation with all the electrons."}, "notes": ["Sites are numbered by element in the order of the structure's list, and are given only where an element's atoms differ by 0.05 e or more.", "A Bader charge is not an oxidation state: in a salt it's usually smaller, and in an alloy it also counts how the atoms share the space.", "Our own script averages the atoms' charges, and gives any maximum of the density on a bond between two like atoms of a non-metal or metalloid to those atoms.", "Electrons between the atoms, as in an electride, count as an atom's unless the density has a maximum there."], "structure": {"cell": {"a": 4.467, "b": 3.953, "c": 8.248, "beta": 101.59}, "sites": [["Ca", "1a", 0, 0, 0], ["Y", "1b", 0.1553, 0.5, 0.4006], ["Ru", "1a", 0.6959, 0, 0.5816], ["Ru", "1b", 0.4572, 0.5, 0.8122], ["Si", "1a", 0.2421, 0, 0.6877], ["Si", "1a", 0.6093, 0, 0.2903], ["Si", "1b", 0.5471, 0.5, 0.1094], ["Si", "1b", 0.9112, 0.5, 0.7094]], "relaxed_in": "r²SCAN", "starting_structure": "a calculated one from the Open Quantum Materials Database"}, "values": {"mean_charges_e": {"Ca": 1.37, "Y": 1.7, "Ru": -1.38, "Si": -0.08}, "charges_of_unlike_sites_e": {"Ru1": -1.41, "Ru2": -1.36, "Si1": 0.53, "Si2": -0.68, "Si3": -0.69, "Si4": 0.53}, "mean_basin_volumes_Å3": {"Ca": 13.2, "Y": 15.8, "Ru": 21.3, "Si": 17.8}}, "ground_state": {"method": "r²SCAN", "program": "our DFT code", "energy_above_hull_meV_per_atom": 16, "magnetic_order": "none"}, "run_times": {"this_property": ["Our DFT code, r²SCAN single point with Bader charges (8 atoms, 616 k-points): 13 s on 16 vCPUs (AMD EPYC)."]}}